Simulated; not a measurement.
{"formula": "BaMg2Ge2", "space_group": "I4/mmm", "property": "vacancy", "of": {"defect": "Mg vacancy", "charge": 0}, "method": {"name": "r²SCAN supercell, relaxed in a fixed cell", "program": "dft", "known_error": "In 25 pure metals the vacancy's energy was 0.3 eV from the measured one on average and up to 1.1 eV off; no alloy or metallic compound was checked, and of magnetic compounds only two oxides, whose O vacancies were 0.3 and 0.9 eV too high."}, "notes": ["It is in a supercell of 50 atoms that repeats every 10.4 Å.", "Its cell was run without spin, so no moment was looked for.", "In the compound the chemical potential of Mg is at most its element's, and wherever it is lower, the vacancy costs less by as much."], "values": {"formation_energy_with_its_atom_put_in_its_element_eV": 1.35, "the_same_with_no_atom_moved_eV": 1.54, "element_as": "hcp Mg (space group P6_3/mmc)", "change_of_net_moment_muB": null}, "structure": {"cell": {"a": 4.666, "c": 11.353}, "sites": [["Ba", "2a", 0, 0, 0], ["Mg", "4d", 0, 0.5, 0.25], ["Ge", "4e", 0, 0, 0.3839]], "relaxed_in": "r²SCAN", "starting_structure": "a measured one from the Crystallography Open Database"}, "ground_state": {"method": "r²SCAN", "program": "dft", "energy_above_hull_meV_per_atom": 0, "magnetic_order": "none"}, "notes_on_the_results": {"notes": ["Relaxing moves the nearest atoms: 4 Ge by 0.06 Å outwards; 4 Mg by 0.04 Å inwards.", "A learned potential (PET-OMat) gave DFT its first guess, and found no other low minimum by pushing the atoms around this vacancy."]}, "run_times": {"this_property": ["The learned potential PET-OMat, relaxations of a supercell with a vacancy (49 atoms, 1 defect position): 29 s on 16 vCPUs (AMD EPYC).", "r²SCAN relaxation in a fixed cell, 2 runs (18 k-points, 4 steps): 42 s (50 atoms) and 55 s (49 atoms) on 16 vCPUs (AMD EPYC).", "r²SCAN single point, 3 runs: from 32 s (49 atoms, 18 k-points) to 3.7 min (49 atoms, 150 k-points) on 16 vCPUs (AMD EPYC), summing to 4.8 min.", "r²SCAN single point (5 atoms, 180 k-points): 10 s on 4 vCPUs (AMD EPYC).", "Together these used 1.8 vCPU-hours.", "Its runs, timed or not, include those on the perfect crystal, but not any shared ones behind its element's energy."]}}